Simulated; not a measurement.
{"formula": "CH3O4PZn", "space_group": "R-3", "property": "electric field gradients and quadrupole couplings", "method": {"name": "r²SCAN+rVV10", "program": "dft", "known_error": "In our tests on 74 crystals, 83 quadrupole couplings of various elements lay typically 10% from the measured ones, and within 25% four times in five, though small ones can be far off."}, "notes": ["The gradients are for atoms at rest. Vzz is the tensor's principal value of largest size. A coupling is the size of eQVzz/h, for the isotope's tabulated quadrupole moment Q (Stone, IAEA, INDC(NDS)-0833, 2021). A site's number counts its element's sites in the structure's order.", "Our tests had no ²H. Where water or a CH₃, NH₃ or NH₄ group turns, a measured coupling is an average, and can be far smaller.", "The remaining notes are on the crystal's structure and ground state.", "The gap in r²SCAN+rVV10 is typically 20 to 30% too narrow, by our tests."], "caution": "Some of these results are doubtful; see the notes after them.", "structure": {"cell": {"a": 15.887, "c": 7.664}, "sites": [["Zn", "18f", 0.011, 0.2726, 0.2123], ["H", "18f", 0.014, 0.8681, 0.2256], ["H", "18f", 0.0412, 0.9369, 0.6486], ["H", "18f", 0.1077, 0.8823, 0.9487], ["C", "18f", 0.0601, 0.1599, 0.727], ["P", "18f", 0.0658, 0.4949, 0.2576], ["O", "18f", 0.0017, 0.4625, 0.7077], ["O", "18f", 0.0155, 0.3897, 0.3266], ["O", "18f", 0.055, 0.8742, 0.8705], ["O", "18f", 0.072, 0.2358, 0.4031]], "relaxed_in": "r²SCAN+rVV10", "starting_structure": "a measured one from the Crystallography Open Database"}, "values": {"sites": {"Zn": {"Vzz_1e21_V_per_m2": 3.23, "asymmetry": 0.58, "Vzz_axis": "at 87° to its shortest bond (to O)", "isotope": "67Zn", "quadrupole_coupling_size_MHz": 9.53, "highest_NQR_line_MHz": 2.7}, "H1": {"Vzz_1e21_V_per_m2": 2.69, "asymmetry": 0.07, "isotope": "2H", "quadrupole_coupling_size_MHz": 0.186, "highest_NQR_line_MHz": 0.142}, "H2": {"Vzz_1e21_V_per_m2": 2.79, "asymmetry": 0.09, "isotope": "2H", "quadrupole_coupling_size_MHz": 0.193, "highest_NQR_line_MHz": 0.149}, "H3": {"Vzz_1e21_V_per_m2": 3.19, "asymmetry": 0.16, "isotope": "2H", "quadrupole_coupling_size_MHz": 0.22, "highest_NQR_line_MHz": 0.174}, "C": {"Vzz_1e21_V_per_m2": 4.31, "asymmetry": 0.18}, "P": {"Vzz_1e21_V_per_m2": -2.34, "asymmetry": 0.73}, "O1": {"Vzz_1e21_V_per_m2": 7.86, "asymmetry": 0.17, "isotope": "17O", "quadrupole_coupling_size_MHz": 4.87, "highest_NQR_line_MHz": 1.45}, "O2": {"Vzz_1e21_V_per_m2": 8.72, "asymmetry": 0.68, "isotope": "17O", "quadrupole_coupling_size_MHz": 5.4, "highest_NQR_line_MHz": 1.5}, "O3": {"Vzz_1e21_V_per_m2": -15.4, "asymmetry": 0.91, "isotope": "17O", "quadrupole_coupling_size_MHz": 9.54, "highest_NQR_line_MHz": 2.56}, "O4": {"Vzz_1e21_V_per_m2": 8.66, "asymmetry": 0.22, "isotope": "17O", "quadrupole_coupling_size_MHz": 5.36, "highest_NQR_line_MHz": 1.59}}}, "ground_state": {"method": "r²SCAN+rVV10", "program": "dft", "energy_above_hull_meV_per_atom": 126, "magnetic_order": "none"}, "notes_on_the_results": {"notes": ["Where the asymmetry is near 1, Vzz's sign and axis say little."]}, "run_times": {"this_property": ["r²SCAN+rVV10 single point with electric field gradients (60 atoms, 80 k-points): 21 s on 16 vCPUs (AMD EPYC)."]}}